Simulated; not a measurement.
{"formula": "La2ZnSnSe5", "space_group": "Cmc2_1", "property": "orbital make-up of the electronic states", "method": {"name": "r²SCAN+rVV10, with Löwdin's projections of the states", "program": "our DFT code", "known_error": "In our tests on 61 crystals, our DFT code and VASP agreed within 0.05 eV on a centre and 1 point on a share nine times in ten, but another choice of orbitals often changes a share by 10 to 60% of itself, and typically moves a centre by 0.1 eV, or by 0.3 for an early metal's d and 0.7 for a metal's p."}, "notes": ["Our DFT code projects the states on free atoms' orbitals, made orthogonal by Löwdin's method, and our own script averages over energy, so counts and shares are approximate.", "A shell's centre is the mean energy of the middle 80% of its filled states, over all its element's atoms, and its marks are the means around their 10% and 90% points. Its count includes its share of the bonds, so a formally empty shell has one too.", "In our tests against measurement (in arXiv:1505.05245 and arXiv:2007.11150), r²SCAN put the d states of Zn and Cd 1.6 to 3.2 eV too high.", "Energies are from the valence-band top, and states are counted down to −12 eV, or −17 for La 5d, Zn 3d, Sn 5s, Sn 5p and Se 4p. A shell may have gaps between its marks, so its centre is a mean and needn't be a level. Weight in a distant band can pull a mark far out, and the centre too.", "The shares of the highest filled and the lowest empty state are means over any states that are degenerate with them. Those within 0.3 eV can differ, since a flatter band nearby can outweigh that state.", "The rest of the states lies in shells that aren't named, such as most elements' outer s, or in no orbital, as between the atoms. Most metals' empty p shells aren't projected on, so their neighbours' counts and shares take in part of that weight.", "The d shell of La is wide enough to take in part of the neighbours' states, so its weight in the filled states can be too high.", "The f shell of La is empty in the free atom, so its count is mixed in from other states, and its weight in the filled states depends much on the projection.", "r²SCAN puts the empty f levels of La too low, so their share of the lowest empty states can be too high.", "These states are calculated without spin–orbit coupling, which would split Se 4p and Sn 5p."], "caution": "The crystal's structure or ground state is in some doubt; see the notes after the results.", "values": {"filled_shells": {"La 5d": {"electrons_per_atom": 1.7, "centre_eV": null, "lower_mark_eV": null, "upper_mark_eV": -1.5}, "La 4f": {"electrons_per_atom": 0.2, "centre_eV": -2.21, "lower_mark_eV": -3.8, "upper_mark_eV": -0.6}, "Zn 3d": {"electrons_per_atom": 10.0, "centre_eV": -7.23, "lower_mark_eV": -7.4, "upper_mark_eV": -6.8}, "Sn 5s": {"electrons_per_atom": 1.9, "centre_eV": -5.49, "lower_mark_eV": -9.1, "upper_mark_eV": -0.4}, "Sn 5p": {"electrons_per_atom": 1.7, "centre_eV": null, "lower_mark_eV": null, "upper_mark_eV": -2.4}, "Se 4p": {"electrons_per_atom": 4.7, "centre_eV": -2.98, "lower_mark_eV": -5.2, "upper_mark_eV": -1.3}}, "shares_within_0.3_eV_of_the_valence_band_top_percent": {"Se 4p": 57, "Sn 5s": 25, "La 5d": 8, "La 4f": 4, "Sn 5p": 1, "the rest": 4}, "shares_within_0.3_eV_of_the_conduction_band_bottom_percent": {"La 5d": 64, "La 4f": 13, "Se 4p": 12, "Sn 5p": 2, "the rest": 9}, "shares_of_the_highest_filled_state_percent": {"Se 4p": 58, "Sn 5s": 25, "La 5d": 7, "La 4f": 6, "Sn 5p": 1, "the rest": 3}, "shares_of_the_lowest_empty_state_percent": {"La 5d": 64, "Se 4p": 18, "La 4f": 7, "Sn 5p": 1, "the rest": 10}}, "structure": {"cell": {"a": 4.163, "b": 18.092, "c": 12.266}, "sites": [["La", "4a", 0, 0.1104, 0], ["La", "4a", 0, 0.1268, 0.3777], ["Zn", "4a", 0, 0.4443, 0.2336], ["Sn", "4a", 0, 0.2043, 0.6716], ["Se", "4a", 0, 0.0423, 0.629], ["Se", "4a", 0, 0.2863, 0.006], ["Se", "4a", 0, 0.3199, 0.3409], ["Se", "4a", 0, 0.3634, 0.6847], ["Se", "4a", 0, 0.4948, 0.9107]], "relaxed_in": "r²SCAN+rVV10", "starting_structure": "a calculated one from the Alexandria database"}, "ground_state": {"method": "r²SCAN+rVV10", "program": "our DFT code", "energy_above_hull_meV_per_atom": 58, "magnetic_order": "none"}, "notes_on_the_results": {"notes": ["Part of La 5d lies far down, among the s bands, which pull its lower mark down to −11.8 eV, and can pull its centre too, which comes out at −3.93 eV, so neither is given as a value.", "Part of Sn 5p lies far down, among the s bands, which pull its lower mark down to −13.1 eV, and can pull its centre too, which comes out at −4.84 eV, so neither is given as a value.", "The remaining notes are on the crystal's structure and ground state.", "At its size, the gap in r²SCAN+rVV10 is typically 20 to 40% too narrow, by our tests, and can be under half the real one."]}, "run_times": {"this_property": ["Our DFT code, r²SCAN+rVV10 single point with density of states (18 atoms, 147 k-points, 980-point k-mesh for the density of states): 2.9 min on 16 vCPUs (AMD EPYC)."]}}